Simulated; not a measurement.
{"material": "amorphous SiO₂/largely crystalline HfO₂ with an oxide layer of 75% Ac and 25% Pb", "family": "dipole layers between amorphous silica and largely crystalline hafnia", "design": {"dopant": "Pb", "codopant": "Ac", "share": 75}, "added_cations_1e14_per_cm2": {"Ac": 5.44, "Pb": 1.81}, "method": "Learned potentials made this structure. NEP89 quenched the two films, and PET-MAD relaxed them, and then, with every mass set to 25 u, melted the middle of the stack at 5000 K, held it at 3200 K for 4.5 ps, cooled it to 1400 K in 9 ps and then to 100 K, and relaxed it. r²SCAN at 500 eV (PAW, Γ point, dipole correction) then relaxed it for up to 12 steps, towards 0.12 eV/Å. Atoms tagged 0 stayed where the potentials put them, and those tagged 2 moved as one body. The undoped stacks' and crystalline oxides' values were calculated beforehand in the DFT code, with the same PAW files. A threshold shift is the vacuum step of a blank, which is the same stack with a layer of HfO₂, less this stack's.", "check_against_measurements": "This method missed its check: for six elements, differences between mean shifts were 0.32 V off, where 0.25 was allowed and predicting no change gives 0.44. That supports a large change's direction, and not its size. The other quantities are unchecked. No measured shift was compared for Ac. No measured shift was compared for Pb.", "limits": "There is no silicon channel, gate metal or fixed charge, and the layer was put at the interface by hand. The potentials have no explicit long-range electrostatics. PET-MAD's energies favour large dipoles more than r²SCAN's do, so it probably exaggerates differences between layers. The slab's free faces can set its gap. The melt's height is fixed by an assumed volume for each oxide, which the added thickness mostly repeats.", "note": "This is one small glass. Its step scatters from glass to glass by 0.6 to 1.2 V, depending on the layer, so only the mean of many is a prediction. A state's shares are as the DFT code divides it among the atoms, and another division would give other shares.", "zero_of_the_shifts": "The blank only adds HfO₂ to HfO₂, which should shift nothing, yet its vacuum step lies 0.26 ± 0.05 V from that of the stack with no layer, for an unknown cause. So the zero of these shifts is unsure by about that much, and those from the blank were mostly more negative than the measured ones.", "threshold_shift_of_all_cells_V": {"mean": -0.815, "standard_error": 0.072, "cells": 127, "mean_from_the_stack_with_no_layer": -0.549}, "r2SCAN": {"vacuum_step_hafnia_less_silica_eV": -0.296, "slab_gap_eV": 4.014, "highest_filled_state_shares": {"O": 0.93, "Si": 0.0, "Hf": 0.04, "Ac": 0.02, "Pb": 0.01}, "lowest_empty_state_shares": {"O": 0.46, "Si": 0.03, "Hf": 0.04, "Ac": 0.06, "Pb": 0.41}, "threshold_shift_V": -1.253, "largest_force_left_eV_per_angstrom": 0.097, "dopants": {"Ac": {"effective_coordination_number": 5.54, "oxygen_bond_angstrom": 2.539, "share_of_its_oxygens_on_Si": 0.34, "share_of_its_oxygens_on_Hf": 0.69}, "Pb": {"effective_coordination_number": 3.3, "oxygen_bond_angstrom": 2.397, "share_of_its_oxygens_on_Si": 0.29, "share_of_its_oxygens_on_Hf": 0.71}}, "Si_O_Si_bridges": 43, "oxygens_on_one_Si": 10, "O_O_bonds": 0}, "structure_from_the_learned_potentials": {"cell_angstrom": [10.5, 10.5, 30.0], "elements": "O O Si O O O O O O O Si O O O Si Si O O Si Si O O Si Si O O Si O Si Si O Si Si Si Si Si O Si Si O Si O Si O O O O O Si O O O O O O Si O O O O O O O Si O O Si O O O O O Hf O O Hf O O O O O Hf Hf Hf O Hf O O O O Hf O O O Hf O O Hf Hf O O O O O O O Hf O O O Hf Hf Hf O O O O O O O O Hf O O O Hf Hf Hf O Hf O Hf O O Hf O O O O Hf Hf Hf O O Ac Pb Pb O O O Ac Ac Ac Ac O O O O O O Ac O O", "tags": "0101110100101101000010010111110001110000000001010000111101111101111110002112122122111122222122111122112112122111211221212211211212222112112212211111111111111111111", "positions_angstrom": [[8.918, 8.432, 8.492], [8.1, 7.93, 13.386], [9.775, 1.052, 7.258], [7.395, 9.887, 10.213], [8.008, 7.221, 10.735], [5.645, 1.068, 11.378], [4.837, 8.443, 8.09], [10.177, 6.593, 12.547], [6.283, 1.078, 8.706], [0.777, 1.049, 6.671], [8.254, 7.147, 14.876], [5.702, 6.305, 5.661], [4.621, 0.944, 13.737], [5.016, 6.608, 10.104], [7.134, 6.383, 6.534], [2.566, 9.781, 11.399], [3.78, 4.45, 5.406], [2.109, 9.531, 5.546], [1.842, 8.138, 6.387], [5.511, 2.351, 8.06], [9.47, 8.932, 11.322], [2.535, 3.349, 7.36], [4.111, 5.93, 6.057], [7.985, 3.731, 10.51], [6.579, 3.515, 7.837], [3.129, 8.554, 12.279], [0.626, 1.1, 10.008], [3.983, 5.024, 11.89], [8.988, 7.488, 12.057], [8.437, 8.661, 10.014], [4.159, 5.885, 7.681], [8.142, 3.76, 7.559], [2.794, 3.078, 8.929], [3.111, 1.556, 13.493], [2.714, 4.051, 11.636], [10.382, 3.324, 12.279], [8.94, 2.442, 6.958], [2.239, 0.499, 6.244], [9.228, 8.556, 6.901], [8.087, 7.658, 6.132], [5.133, 6.892, 8.524], [8.111, 5.044, 6.534], [3.501, 2.99, 6.095], [4.367, 2.756, 9.129], [4.866, 2.257, 6.586], [2.309, 0.378, 12.696], [2.849, 6.98, 5.738], [6.532, 4.463, 10.709], [3.508, 9.333, 8.419], [3.264, 0.193, 7.525], [6.653, 6.576, 8.076], [2.259, 8.384, 7.956], [1.978, 7.445, 17.021], [1.126, 10.176, 10.636], [1.232, 4.298, 12.314], [5.962, 1.527, 12.95], [0.204, 7.961, 6.444], [2.423, 4.18, 10.041], [7.821, 2.09, 10.591], [6.015, 6.218, 12.605], [7.732, 5.607, 14.81], [3.22, 2.681, 12.315], [8.663, 4.085, 9.07], [6.774, 0.887, 10.23], [3.509, 9.741, 10.01], [9.077, 4.091, 11.664], [5.436, 5.551, 11.261], [1.892, 1.803, 9.337], [0.115, 2.007, 11.277], [9.102, 10.183, 6.649], [2.8, 1.732, 5.313], [9.939, 0.973, 8.878], [10.394, 7.986, 24.26], [4.276, 2.682, 20.329], [2.597, 2.119, 14.923], [6.894, 2.739, 24.263], [1.689, 4.856, 20.992], [1.647, 4.032, 24.634], [3.394, 1.263, 22.873], [8.249, 8.047, 20.529], [10.392, 9.238, 22.677], [3.394, 2.737, 24.261], [2.658, 9.296, 17.096], [10.376, 7.993, 20.722], [9.451, 0.968, 18.231], [5.966, 4.91, 14.287], [8.644, 1.593, 24.687], [3.394, 6.514, 22.875], [6.895, 6.513, 22.874], [8.642, 9.282, 24.635], [8.644, 5.401, 23.162], [8.471, 0.28, 21.001], [10.395, 6.516, 22.871], [1.643, 1.591, 24.685], [3.248, 1.088, 19.717], [6.435, 0.993, 19.204], [4.962, 6.51, 15.01], [10.344, 4.525, 20.274], [3.394, 7.987, 24.262], [5.144, 1.591, 24.686], [4.91, 10.371, 21.005], [3.319, 6.561, 19.427], [10.394, 1.265, 22.874], [5.531, 7.918, 20.385], [9.779, 7.3, 15.404], [5.145, 6.841, 24.687], [3.465, 3.225, 16.575], [6.893, 9.237, 22.678], [10.393, 3.988, 22.68], [0.032, 9.401, 19.414], [6.784, 9.704, 20.264], [10.399, 0.906, 20.003], [6.895, 7.986, 24.262], [1.744, 7.828, 21.247], [9.249, 0.406, 15.558], [5.14, 4.032, 24.635], [8.641, 4.033, 24.637], [3.306, 4.282, 18.378], [6.894, 1.264, 22.875], [1.946, 4.577, 16.278], [8.646, 6.841, 24.687], [5.144, 0.151, 23.162], [8.576, 5.274, 21.034], [1.499, 1.711, 18.907], [3.394, 3.987, 22.677], [3.594, 4.565, 20.397], [6.977, 6.479, 20.467], [1.643, 0.152, 23.159], [5.351, 5.246, 21.07], [5.144, 5.402, 23.162], [5.143, 9.281, 24.635], [8.643, 0.152, 23.162], [6.894, 3.986, 22.679], [3.278, 9.525, 19.009], [3.516, 8.372, 20.67], [1.642, 9.282, 24.633], [9.488, 2.728, 20.342], [0.33, 4.237, 18.373], [3.394, 9.236, 22.678], [10.394, 2.737, 24.263], [1.763, 5.704, 18.063], [1.643, 5.402, 23.162], [1.643, 6.841, 24.687], [4.328, 9.155, 16.027], [9.294, 9.231, 17.241], [1.076, 6.413, 14.301], [6.023, 0.591, 17.087], [7.119, 0.511, 13.41], [10.122, 2.653, 13.711], [0.162, 6.505, 19.401], [9.434, 0.331, 13.344], [5.138, 8.506, 13.717], [7.065, 2.745, 20.528], [5.502, 7.167, 17.379], [3.854, 1.446, 17.622], [6.843, 9.118, 18.284], [6.15, 3.099, 13.266], [5.112, 3.88, 15.84], [7.292, 8.046, 15.806], [6.852, 5.779, 18.687], [0.237, 2.102, 16.632], [1.756, 0.4, 21.029], [1.165, 10.315, 16.505]]}, "structure_after_r2SCAN": {"cell_angstrom": [10.5, 10.5, 30.0], "elements": "O O Si O O O O O O O Si O O O Si Si O O Si Si O O Si Si O O Si O Si Si O Si Si Si Si Si O Si Si O Si O Si O O O O O Si O O O O O O Si O O O O O O O Si O O Si O O O O O Hf O O Hf O O O O O Hf Hf Hf O Hf O O O O Hf O O O Hf O O Hf Hf O O O O O O O Hf O O O Hf Hf Hf O O O O O O O O Hf O O O Hf Hf Hf O Hf O Hf O O Hf O O O O Hf Hf Hf O O Ac Pb Pb O O O Ac Ac Ac Ac O O O O O O Ac O O", "tags": "0101110100101101000010010111110001110000000001010000111101111101111110002112122122111122222122111122112112122111211221212211211212222112112212211111111111111111111", "positions_angstrom": [[8.918, 8.432, 8.492], [8.198, 7.799, 13.258], [9.775, 1.052, 7.258], [7.369, 9.842, 10.208], [8.05, 7.154, 10.652], [5.586, 1.07, 11.278], [4.837, 8.443, 8.09], [10.321, 6.529, 12.369], [6.283, 1.078, 8.706], [0.777, 1.049, 6.671], [8.366, 7.027, 14.753], [5.702, 6.305, 5.661], [4.547, 0.993, 13.635], [5.019, 6.595, 10.093], [7.134, 6.383, 6.534], [2.514, 9.747, 11.348], [3.78, 4.45, 5.406], [2.109, 9.531, 5.546], [1.842, 8.138, 6.387], [5.511, 2.351, 8.06], [9.502, 8.883, 11.247], [2.535, 3.349, 7.36], [4.111, 5.93, 6.057], [7.97, 3.688, 10.495], [6.579, 3.515, 7.837], [3.03, 8.505, 12.206], [0.634, 1.105, 9.988], [3.983, 5.007, 11.838], [9.096, 7.384, 11.944], [8.43, 8.626, 10.003], [4.159, 5.885, 7.681], [8.142, 3.76, 7.559], [2.794, 3.078, 8.929], [3.064, 1.587, 13.307], [2.696, 4.065, 11.556], [10.369, 3.342, 12.236], [8.94, 2.442, 6.958], [2.239, 0.499, 6.244], [9.228, 8.556, 6.901], [8.087, 7.658, 6.132], [5.133, 6.892, 8.524], [8.111, 5.044, 6.534], [3.501, 2.99, 6.095], [4.367, 2.756, 9.129], [4.866, 2.257, 6.586], [2.262, 0.377, 12.58], [2.849, 6.98, 5.738], [6.486, 4.369, 10.601], [3.508, 9.333, 8.419], [3.264, 0.193, 7.525], [6.653, 6.576, 8.076], [2.259, 8.384, 7.956], [2.082, 7.673, 16.653], [1.096, 10.151, 10.549], [1.24, 4.268, 12.273], [5.92, 1.457, 12.864], [0.204, 7.961, 6.444], [2.399, 4.237, 9.963], [7.843, 2.04, 10.581], [6.116, 6.107, 12.499], [7.868, 5.473, 14.702], [3.213, 2.635, 12.067], [8.663, 4.085, 9.07], [6.772, 0.857, 10.216], [3.505, 9.748, 9.99], [9.048, 4.098, 11.633], [5.442, 5.479, 11.2], [1.904, 1.802, 9.322], [0.11, 2.033, 11.222], [9.102, 10.183, 6.649], [2.8, 1.732, 5.313], [9.939, 0.973, 8.878], [10.506, 8.105, 23.801], [4.357, 2.844, 19.815], [2.502, 2.268, 14.652], [7.006, 2.857, 23.804], [1.77, 4.969, 20.534], [1.759, 4.15, 24.175], [3.506, 1.382, 22.414], [8.372, 8.202, 19.953], [10.505, 9.356, 22.218], [3.506, 2.856, 23.801], [2.705, 9.57, 16.648], [10.502, 8.135, 20.304], [9.499, 1.033, 17.904], [6.079, 4.842, 14.192], [8.756, 1.711, 24.228], [3.506, 6.632, 22.416], [7.007, 6.632, 22.415], [8.755, 9.4, 24.176], [8.757, 5.519, 22.703], [8.62, 0.35, 20.579], [10.507, 6.634, 22.412], [1.755, 1.709, 24.226], [3.312, 1.215, 19.28], [6.554, 1.175, 18.785], [5.044, 6.413, 14.849], [10.428, 4.647, 19.811], [3.506, 8.106, 23.803], [5.256, 1.71, 24.227], [4.987, 10.517, 20.548], [3.436, 6.697, 19.007], [10.506, 1.383, 22.415], [5.63, 8.061, 19.947], [9.893, 7.217, 15.256], [5.257, 6.96, 24.228], [3.445, 3.287, 16.274], [7.005, 9.355, 22.219], [10.505, 4.107, 22.221], [0.243, 9.539, 19.031], [6.882, 9.906, 19.816], [10.465, 1.051, 19.617], [7.008, 8.104, 23.802], [1.862, 7.912, 20.832], [8.989, 0.444, 15.359], [5.252, 4.15, 24.176], [8.753, 4.152, 24.178], [3.323, 4.441, 17.96], [7.006, 1.382, 22.416], [2.029, 4.827, 15.832], [8.759, 6.959, 24.228], [5.256, 0.269, 22.703], [8.7, 5.451, 20.596], [1.558, 1.9, 18.526], [3.506, 4.106, 22.218], [3.672, 4.718, 19.962], [7.094, 6.654, 20.063], [1.755, 0.27, 22.7], [5.444, 5.374, 20.63], [5.256, 5.52, 22.703], [5.256, 9.4, 24.176], [8.755, 0.271, 22.702], [7.006, 4.105, 22.22], [3.336, 9.646, 18.579], [3.609, 8.524, 20.229], [1.754, 9.4, 24.174], [9.53, 2.888, 19.891], [0.38, 4.392, 17.899], [3.506, 9.354, 22.218], [10.506, 2.856, 23.804], [1.81, 5.892, 17.631], [1.755, 5.52, 22.703], [1.755, 6.959, 24.228], [4.375, 9.227, 15.636], [9.364, 9.222, 16.976], [1.343, 6.568, 14.152], [6.195, 0.685, 16.632], [6.974, 0.298, 13.248], [10.064, 2.657, 13.644], [0.255, 6.652, 18.962], [9.356, 0.287, 13.187], [5.271, 8.461, 13.503], [7.058, 3.098, 19.93], [5.439, 7.288, 17.133], [3.804, 1.444, 17.187], [6.868, 9.298, 17.865], [6.264, 3.0, 13.154], [5.181, 3.746, 15.651], [7.363, 7.944, 15.612], [6.905, 5.802, 18.359], [0.12, 2.247, 16.253], [1.872, 0.507, 20.608], [1.136, 10.435, 15.966]]}, "run_times": ["melt and quench of 2 cells with the learned potential PET-MAD, 64 runs (163 atoms): 2,033 to 6,212 s each on 4 vCPUs (AMD EPYC, Intel Xeon).", "r²SCAN relaxation, 128 runs (163 atoms): 341 to 1,994 s each on 16 vCPUs (AMD EPYC, Intel Xeon).", "HSE06 single point, 4 runs (163 atoms): 802 to 1,280 s each on 16 vCPUs (AMD EPYC, Intel Xeon)."]}